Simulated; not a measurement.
{"formula": "Cs2Au2Si", "space_group": "C2/c", "property": "relaxed structure and formation energy", "method": {"name": "r²SCAN", "program": "dft", "known_error": "On alloys and other crystals with few anions or none in our tests, it missed measured formation enthalpies by 0.05 eV per atom and volumes by 1.5% on average. Its competing phases and elements may have used any of our builds. Put on one zero, their energies agreed within 0.13 meV per atom in nine of ten, but about one magnetic run in fifty ended in another state."}, "notes": ["The values with spin–orbit coupling rest on a further run, with no atom moved. All the others leave it out.", "The hull is built from a list of measured and predicted phases of these elements, in the same method. Most of those were relaxed by a learned potential and then loosely by DFT, which in a few left the potential's cell as it was.", "In our tests the cohesive energies of 22 transition metals missed by 0.4 eV per atom on average, and a compound carries its elements' errors in proportion.", "The states at the Fermi level are averaged over about 0.1 eV.", "The formation energy is relative to bcc Cs, fcc Au and diamond Si.", "Our list of phases has no other structure of this formula, so none was compared."], "caution": "Some of these results are doubtful; see the notes after them.", "structure": {"cell": {"a": 12.382, "b": 7.283, "c": 7.898, "beta": 102.39}, "sites": [["Cs", "8f", 0.1583, 0.1104, 0.1366], ["Au", "8f", 0.0933, 0.3707, 0.5141], ["Si", "4e", 0, 0.5456, 0.25]], "relaxed_in": "r²SCAN", "before_relaxation": {"source": "a guess, made by putting other elements into a known structure and scaling its cell", "space_group": "C2/c", "cell": {"a": 11.419, "b": 6.773, "c": 8.907, "beta": 100.24}, "sites": [["Cs", "8f", 0.152, 0.1174, 0.1552], ["Au", "8f", 0.1256, 0.3627, 0.4964], ["Si", "4e", 0, 0.5992, 0.25]]}}, "values": {"formation_energy_eV_per_atom": -0.198, "energy_above_hull_meV_per_atom": 158, "cohesive_energy_eV_per_atom": 2.77, "band_gap_eV": 0.0, "states_at_fermi_level_per_eV_per_atom": 0.3, "unenhanced_sommerfeld_coefficient_mJ_per_K2_per_mol_of_atoms": 0.7, "density_g_per_cm3": 6.57, "volume_Å3_per_atom": 34.78, "magnetic_order": "none", "formation_energy_with_spin_orbit_eV_per_atom": -0.197, "band_gap_with_spin_orbit_eV": 0.0, "states_at_fermi_level_with_spin_orbit_per_eV_per_atom": 0.31, "dimensions_of_bonding": 3, "is_polar": false, "nearest_neighbours_Å": {"Au–Si": 2.47, "Cs–Au": 3.62}, "neighbours": {"Cs": "6 Au at 3.62 to 3.94 Å, 3 Si (1 at 3.93, 1 at 4.11 and 1 at 4.16 Å) and 6 Cs at 4.01 to 4.46 Å [1 more Si at 4.72 Å]", "Au": "2 Si at 2.47 and 2.50 Å (107° apart), 1 Au at 2.95 Å and 6 Cs at 3.62 to 3.94 Å", "Si": "4 Au (2 at 2.47 and 2 at 2.50 Å), 6 Cs (2 at 3.93, 2 at 4.11 and 2 at 4.16 Å) and 2 Si at 4.00 Å [2 more Cs at 4.72 Å]"}, "lowest_mixture_of_other_formulas": [{"formula": "Cs2Au4Si", "space_group": "F-43m", "share_of_atoms": 0.525, "formation_energy_eV_per_atom": -0.454, "structure_is_from": "our own calculations"}, {"formula": "CsSi", "space_group": "P-43n", "share_of_atoms": 0.25, "formation_energy_eV_per_atom": -0.167, "structure_is_from": "the Materials Project"}, {"formula": "Cs5Au4", "space_group": "Pnma", "share_of_atoms": 0.225, "formation_energy_eV_per_atom": -0.335, "structure_is_by_analogy": true}], "energy_above_that_mixture_meV_per_atom": 158}, "notes_on_the_results": {"notes": ["DFT reaches this structure both by itself and after a learned potential has taken the relaxation's first steps. No distortion of lower symmetry was looked for, except any that an order of spins or orbitals brings, so the crystal may be unstable against one.", "The crystal's relaxation moved far from the starting structure.", "No lower state came from starting with parallel spins.", "It has no gap, as the valence and conduction bands overlap, by at least 0.52 eV.", "With spin–orbit coupling it has no gap, as the valence and conduction bands overlap by at least 0.42 eV. Without it there is none, as they overlap by at least 0.52 eV. The two overlaps come from different k-points, so a change in them needn't all be the coupling's."]}, "run_times": {"relaxation_and_ground_state": ["The learned potential PET-MAD, first guess at the structure, which DFT may not use (10 atoms): 17 s on 4 vCPUs (AMD EPYC).", "r²SCAN single point, 3 runs (10 atoms): from 21 s (100 k-points, light settings) to 60 s (30 k-points, spin-polarised) on 4 vCPUs (Intel Xeon), summing to 1.8 min.", "r²SCAN single point, 3 runs (10 atoms): from 13 s (100 k-points, spin-polarised, light settings) to 24 s (288 k-points) on 16 vCPUs (Intel Xeon), summing to 51 s.", "r²SCAN relaxation, 3 runs (10 atoms): from 12 s (48 k-points, 3 steps) to 22 s (120 k-points, 7 steps) on 16 vCPUs (Intel Xeon), summing to 54 s.", "r²SCAN single point with band energies, 3 runs (10 atoms, 144 k-points): from 15 s (bands at 47 k-points) to 23 s (bands at 194 k-points) on 16 vCPUs (Intel Xeon), summing to 54 s.", "r²SCAN single point with density of states (10 atoms, 48 k-points, 384-point k-mesh for the density of states): 14 s on 16 vCPUs (Intel Xeon).", "r²SCAN+SOC single point with density of states (10 atoms, 48 k-points, 384-point k-mesh for the density of states): 63 s on 16 vCPUs (Intel Xeon).", "r²SCAN+SOC single point with band energies (10 atoms, 48 k-points, bands at 14 k-points): 13 s on 16 vCPUs (Intel Xeon).", "Together these used 75 vCPU-minutes."]}}